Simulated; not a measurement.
{"formula": "Sc4RuRh3", "space_group": "Pmmm", "property": "optical response and colour of a metal", "method": {"name": "r²SCAN", "program": "dft", "known_error": "In our tests on 21 metals, its reflectance near 633 nm missed the measured one by 4 percentage points in the median, but by 19 to 28 in copper, TiN and AuAl₂, and in an earlier test by 38 in VN."}, "notes": ["The spectrum is that of independent particles, without local fields or spin–orbit coupling. The free electrons' damping isn't calculated, but taken as 0.1 eV. The transitions between bands are smeared by 0.1 eV, and their lifetimes, which would smooth peaks and dips, are left out.", "A reflectance is a flat surface's at normal incidence, and the colour is that of its mirror reflection in daylight. They and ε are means over polarisations. The film is free-standing and has that mean ε, and the sunlight is AM1.5G. The sphere is far smaller than the wavelength, and a value for a range is a mean over photon energy. The dip is the lowest clear local minimum from 390 to 750 nm, and its place is only rough.", "The lowest plasmon is taken as the first energy at which ε₁ rises through zero with an ε₂ under 2, or under 5 if that zero is sharp. The strongest peak of energy loss can lie far higher. Over 8 eV ε₁ often grazes zero, so the plasmon can be many eV wide, and another zero could have counted. Its energy hasn't been tested against measurement."], "values": {"unscreened_plasma_energy_of_free_electrons_eV": 4.81, "least_unscreened_plasma_energy_over_polarisations_eV": 4.65, "polarisation_of_plasmon_and_onset": "none, as they are those of the mean ε", "lowest_plasmon_eV": 11.04, "interband_onset_eV": null, "reflectance_percent": {"450 nm": 34, "550 nm": 41, "633 nm": 57, "650 nm": 59}, "permittivity_at_633_nm": {"ε1": -5.6, "ε2": 11}, "dip_in_reflectance": {"wavelength_nm": 430, "reflectance_percent": 34}, "interband_ε2": {"0.5 eV": 70, "0.75 eV": 57, "1 eV": 43, "1.25 eV": 27, "1.5 eV": 19, "2 eV": 10, "3 eV": 8.8, "5 eV": 15}, "plasmonic_quality_−ε1/ε2_at_633_nm": 0.51, "colour_CIELAB": {"L*": 72, "a*": 9, "b*": 12, "C*": 15}, "sunlight_absorbed_by_an_opaque_piece_percent": 41, "daylight_through_a_10_nm_film_percent": 43, "width_of_hyperbolic_range_eV": 0.0, "absorption_of_a_small_sphere_in_water_um2_per_um3": {"400 to 700 nm": 20, "700 to 1350 nm": 5.3}, "mean_interband_ε2_from_800_to_2500_nm": 42}, "structure": {"cell": {"a": 3.209, "b": 4.53, "c": 9.046}, "sites": [["Sc", "1a", 0, 0, 0], ["Sc", "1c", 0, 0, 0.5], ["Sc", "2r", 0, 0.5, 0.246], ["Ru", "1f", 0.5, 0.5, 0], ["Rh", "1h", 0.5, 0.5, 0.5], ["Rh", "2s", 0.5, 0, 0.2519]], "relaxed_in": "r²SCAN", "starting_structure": "a calculated one from the Alexandria database"}, "ground_state": {"method": "r²SCAN", "program": "dft", "energy_above_hull_meV_per_atom": 0, "magnetic_order": "none"}, "notes_on_the_results": {"notes": ["The free electrons' plasma energy is 4.81 eV (4.8 along a, 4.9 along b and 4.6 along c). The mean ε₁ first rises through zero at 2.30 eV, but with an ε₂ of 8.6 that is too damped to count as a plasmon. The lowest zero that is sharp, or has little loss, is the plasmon at 11.04 eV.", "Up to 8 eV, the mean ε₂ of the transitions between bands has a local peak of 20 at 4.4 eV. It is already over 1 at 0.3 eV, the lowest energy that is looked at, so no onset is given. A clear window, in which it stays under 1 just above the plasmon, is looked for only where the plasmon lies under 5 eV.", "Between 0.5 and 5 eV, a small sphere of it in water absorbs with its most prominent peak at 2.20 eV, where its cross-section for each volume is 25 μm² per μm³ and ε is −1.3 + 8.4i for the polarisation that absorbs most. By 5 eV that cross-section has risen further, to 35. The sphere's plasmon needs ε₁ near −3.5 and a small ε₂.", "From 2.26 eV to 2.38 eV, ε₁ is negative for one polarisation and positive for another. But to count as hyperbolic it has to be larger in size than ε₂ in both, and no such range is 0.05 eV wide. Within that stretch it comes nearest at 2.32 eV, where ε is −0.88 + 8.7i along a, 0.98 + 8.6i along b and 0.97 + 8.5i along c."]}, "run_times": {"this_property": ["r²SCAN single point with independent-particle optics (8 atoms, 448 k-points, 80 empty bands, k·p interpolation between the k-points): 33 min on 4 vCPUs (AMD EPYC)."]}}